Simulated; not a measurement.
{"formula": "YScO3", "space_group": "P6_3cm", "property": "point defect", "of": {"defect": "O vacancy", "site": ["O", "6c", 0.3588, 0, 0.4392]}, "method": {"name": "DD-RSH-CAM supercell at one k-point, with the atoms held where r²SCAN left them after a search in PBEsol, and corrected for its size", "program": "VASP 6.6.1, with our DFT code for the band gap and the permittivities, and pydefect 0.10.1 for the correction", "known_error": "Seven anion vacancies' levels were 0.2 eV from measured ones on average."}, "notes": ["In our tests on nine oxides of Zn, Cd or main-group metals, DD-RSH-CAM's gap was always wider than the measured one, by 0.7 eV on average. So this gap may be too wide, and levels may lie nearer one edge or both than is given.", "The remaining notes are on the crystal's structure and ground state.", "The gap in r²SCAN is typically 20 to 30% too narrow, by our tests."], "caution": "Some of these results are doubtful; see the notes after them.", "values": {"host_band_gap_eV": 6.45, "stable_charges": [2, 1, 0], "further_charges_may_be_stable": true, "transition_levels": [{"charges": "+2/+1", "above_valence_band_eV": 4.3, "below_conduction_band_eV": 2.15}, {"charges": "+1/0", "above_valence_band_eV": 5.28, "below_conduction_band_eV": 1.17}]}, "structure": {"cell": {"a": 6.168, "c": 12.178}, "sites": [["Y", "2a", 0, 0, 0], ["Y", "4b", "1/3", "2/3", 0.0382], ["Sc", "6c", 0.3337, 0, 0.2726], ["O", "2a", 0, 0, 0.2979], ["O", "4b", "1/3", "2/3", 0.2532], ["O", "6c", 0.3081, 0, 0.105], ["O", "6c", 0.3588, 0, 0.4392]], "relaxed_in": "r²SCAN", "starting_structure": "a calculated one from the Materials Project"}, "ground_state": {"method": "r²SCAN", "program": "our DFT code", "energy_above_hull_meV_per_atom": 24, "magnetic_order": "none"}, "notes_on_the_results": {"notes": ["Charges from +2 to 0 were calculated, in a supercell of 90 atoms whose images lie 10.7 Å apart. There, at one mean-value k-point, away from Γ, VASP relaxed eight defect structures with PBEsol, and then, with r²SCAN, the best at each charge that the defect held. A relaxation stops, often at its first step in the second functional, once it is predicted to gain under 4 meV more in the first or 8 meV in the second, and that gain is counted. One that runs out of steps may have up to 50 meV left. The size correction (after Kumagai and Oba) uses a static permittivity of 13.2 to 19.0 by axis. Of three sites it is on the one that is lowest at a charge of +2, by 1.54 and 1.87 eV in PBEsol. Its other charges were started only there, and on another site its levels may differ. Of the four sites that O has, only three were calculated.", "VASP then ran DD-RSH-CAM on three of the defect's structures and on the perfect cell, with the atoms held. Those are the states that were stable in r²SCAN or might become so, and the hybrid hasn't tested any other charge. The valence-band top is the perfect cell's highest level, moved by r²SCAN's step from its k-point to the true top, and the gap of 6.4 eV is DD-RSH-CAM's by our DFT code. DD-RSH-CAM's share of exact exchange falls from 100% at short range to 25% at long range, which is the inverse of the crystal's electronic permittivity, and is half way between at 0.3 Å.", "As the Fermi level rises through the gap, the defect's charge goes from +2 to +1, then 0. (+2/+1) lies 4.30 eV above the valence-band top and 2.15 eV below the conduction-band bottom. (+1/0) lies 5.28 eV above the valence-band top and 1.17 eV below the conduction-band bottom. No negative state was found to be stable in the gap.", "Counting from the valence-band top, the study from r²SCAN's energies, in HSE06's gap of 4.9 eV, has (+2/+1) at 3.33 eV; (+1/0) at 4.31 eV. That puts (+2/+1) 1.54 eV and (+1/0) 0.56 eV below HSE06's conduction-band bottom.", "At a charge of +2, its nearest Sc (at first 2.03 Å away) moves about 0.3 Å outwards, and its 3 nearest Y (at first 2.32 Å away) move about 0.2 Å outwards. At a charge of +1, with one unpaired electron and 72% of the atoms' spin on one Sc and three Y, its nearest Sc (at first 2.03 Å away) moves about 0.1 Å outwards, and its 3 nearest Y (at first 2.32 Å away) move about 0.1 Å outwards. At a charge of 0, its nearest Sc (at first 2.03 Å away) moves about 0.05 Å outwards, and its 3 nearest Y (at first 2.32 Å away) move about 0.05 Å outwards.", "No run was made at a negative charge, since the search stops where PBEsol shows no level of the defect's own for more electrons, so such a state isn't ruled out.", "The remaining notes are on the crystal's structure and ground state.", "Another structure of this formula, one from the Materials Project in space group Pnma, lies 9 meV per atom below the crystal."]}, "run_times": {"this_property": ["Our DFT code, r²SCAN DFPT permittivity and Born charges with their ground state (30 atoms, 32 k-points, further k-points of its own for the field's response): 19 s on 16 vCPUs (AMD EPYC).", "Our DFT code, RPA@r²SCAN dielectric matrix at one q-point with its ground state (30 atoms, 4 k-points, 1,674 empty bands, 150 eV screening cutoff): 69 s on 16 vCPUs (AMD EPYC).", "Our DFT code, DD-RSH-CAM single point (30 atoms, 18 k-points): 83 s on 16 vCPUs (AMD EPYC).", "Our DFT code, DD-RSH-CAM's screened stand-in single point with band energies (30 atoms, 18 k-points, bands at 1 k-point): 2.1 min on 16 vCPUs (AMD EPYC).", "Our DFT code, r²SCAN single point (30 atoms, 32 k-points): 16 s on 4 vCPUs (AMD EPYC).", "Our DFT code, HSE06 single point with band energies (30 atoms, 18 k-points, bands at 1 k-point): 80 s on 16 vCPUs (AMD EPYC).", "Our DFT code, r²SCAN single point with band energies (30 atoms, 75 k-points, bands at 4 k-points): 20 s on 4 vCPUs (AMD EPYC).", "Our DFT code, r²SCAN DFPT Γ-point phonons, permittivity and Born charges with their ground state (30 atoms, 32 k-points, further k-points of its own for the field's response): 98 s on 16 vCPUs (AMD EPYC).", "pydefect, finite-size charge corrections, 10 runs: 2 to 3 s each on 4 vCPUs, summing to 26 s.", "Its runs, timed or not, include those on the perfect crystal, and the semilocal search for the defect's structures."]}}